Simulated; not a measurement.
{"formula": "Li2B4O7", "space_group": "I4_1cd", "property": "the elastic constants, and the bulk, shear and Young's moduli", "method": {"name": "small strains, starting from the crystal as relaxed in BEEF-vdW", "program": "VASP 6.6.1", "run_in": "BEEF-vdW", "as_run": ["VASP strained the relaxed crystal, in BEEF-vdW."], "in_general": "The cell is strained slightly along each independent direction, its atoms are relaxed, and the elastic constants are read from the stresses, in the ground state's own method and magnetic order. The moduli are Hill's means for a dense polycrystal at 0 K. They say how a perfect crystal gives at first, and nothing of when it yields or breaks. Our DFT code, VASP or ABINIT gives the forces and stresses, and our own scripts fit the constants to them. Outside our DFT code they also relax the atoms, and they correct VASP's stress for its cutoff."}, "notes": ["VASP strained the relaxed crystal, in BEEF-vdW."], "caution": "Some of these results are doubtful; see the notes after them.", "values": {"bulk_modulus_in_GPa": null, "shear_modulus_in_GPa": null, "Young's_modulus_in_GPa": null}, "structure": {"cell": {"a": 9.572, "c": 10.869}, "sites": [["Li", "16b", 0.1691, 0.1824, 0], ["B", "16b", 0.0467, 0.1136, 0.751], ["B", "16b", 0.0782, 0.331, 0.6185], ["O", "8a", 0, 0, 0.175], ["O", "16b", 0.0637, 0.3458, 0.0975], ["O", "16b", 0.0756, 0.1741, 0.3213], ["O", "16b", 0.1269, 0.2218, 0.6868]], "relaxed_in": "BEEF-vdW", "starting_structure": "a measured one from the Crystallography Open Database"}, "notes_on_the_results": {"notes": ["Stiffness: no reliable result. Two cells with opposite strains lie on average 0.05 meV per atom lower than they would if their stress were linear in the strain, so the stresses give no reliable elastic constants. That happens where the atoms are about to shift off their places, and any strain of that kind tips them.", "A linear fit to the stresses all the same gives, in GPa, C₁₁ = 125, C₁₂ = 7.5, C₁₃ = 25.1, C₃₃ = 41.4, C₄₄ = 58.2, C₆₆ = 55.3 (atoms relaxed under strains of about 1%, x along a and y in the plane of a and b). Hill's mean of those gives a bulk modulus of 41.0 GPa and a shear modulus of 43.7 GPa. These numbers may be far off, and don't count as results."]}, "run_times": {"this_calculation": ["The learned potential PET-OMat, finite-difference Hessian to precondition DFT's relaxation, 5 runs (52 atoms): 19 to 44 s each on 4 vCPUs (AMD EPYC), summing to 2.8 min.", "VASP, BEEF-vdW relaxation in a fixed cell for the elastic constants, 5 runs (52 atoms, 45 k-points): from 5.3 min (2 steps) to 15 min (6 steps) on 32 vCPUs, summing to 55 min.", "Together these used 30 vCPU-hours."]}}